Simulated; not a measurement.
{"material": "amorphous Ti₀.₉B₀.₁O₁.₁₉N₀.₅₁ on GaN", "family": "amorphous insulators on GaN and silicon carbide", "design": {"channel": "GaN", "host": "Ti", "guest": "B", "share": 0.1, "nitrogen": 0.3}, "what": "one periodic stack of amorphous Ti₀.₉B₀.₁O₁.₁₉N₀.₅₁ and GaN(0001), with two interfaces", "formula": "Ga120Ti39B4H18N144O57", "method": "Quenched from the melt with the learned potential PET-MAD, and partly relaxed in r²SCAN with the channel's inner planes held. The barriers use this stack's line-up, HSE06 edges for the channel, and dielectric-dependent PBE0 edges for the vibrating glass. The channel is two mirrored halves, whose backs are capped with hydrogen and face each other across a gap.", "check_against_measurements": {"summary": "Barriers for holes were compared with 18 photoemission values from three groups, mostly of simple oxides on GaN. A change of insulator within one group's values was 0.63 eV off, against 1.03 eV for predicting no change, but among the metal oxides alone it was hardly better than predicting no change. Barriers for electrons failed the same check (1.6 eV off, no better than no change), and oxynitrides, the interface's own dipole and the other properties are unchecked.", "properties": {"barrier for holes": {"bar": "missed, with an error in a change of 0.63 eV, where 0.5 was allowed and predicting no change gives 1.03", "least_change_taken_as_resolved": "0.65 eV"}}, "failed": {"barrier for electrons": "an error in a change of 1.63 eV, against a bar of 0.50 and 1.60 for predicting no change"}}, "known_limit": "Against 12 measured cases on GaN and SiC, ten of this method's conduction edges were within about 0.8 eV, as often high as low. MgO's was about 3 eV too low, and that of an oxide of Al and Ti 1.5 eV too high. So a change in the barrier for electrons between insulators was no better than predicting none.", "caveats": ["By our own rule, a cell is partly crystallised if its cations' strongest Bragg peak is over half a perfect crystal's. Glassy ones have 0.15 to 0.4 of it, and some lie between.", "The hybrid's gaps of these glasses can miss those of real films by about 2 eV either way. Silica's is 9.9 eV against a measured 8.9 (Afanas'ev and Stesmans, 2000), and MgO's barriers on GaN are 2.3 eV for holes and 0.1 for electrons, against a measured 1.2 and 2.8 (Supardan and colleagues, 2019)."], "against_photoemission": "This very pair wasn't compared. In the check's TiO₂ on GaN, the insulator's conduction edge over the channel's valence edge is 0.53 eV above one group's measured value, and the barrier for holes is 0.34 eV above one group's measured value. Nitrogen moves the valence edge, and this design may miss by another amount.", "quench_ps": 13.8, "partly_crystallised": false, "strongest_bragg_peak_of_the_cations": 0.251, "barriers_ev": {"electrons": 0.305, "holes": -0.162}, "r2scan_gap_at_one_k_point_ev": 2.153, "largest_force_left_ev_angstrom": 0.064, "structure_from_learned_potential": {"lattice_angstrom": [[9.567, 5.524, 0.0], [-9.567, 5.524, 0.0], [0.0, 0.0, 46.285]], "sites_fractional": [["Ga", 0.9947, 0.5034, 0.6055], ["Ga", 0.1658, 0.8382, 0.6052], ["Ga", 0.0008, 0.0062, 0.6049], ["Ga", 0.1641, 0.3394, 0.6053], ["Ga", 0.3303, 0.6694, 0.6057], ["Ga", 0.3321, 0.1723, 0.6059], ["Ga", 0.4979, 0.5057, 0.6067], ["Ga", 0.6636, 0.8362, 0.6067], ["Ga", 0.496, 0.0044, 0.6053], ["Ga", 0.6623, 0.3393, 0.607], ["Ga", 0.8322, 0.6734, 0.6082], ["Ga", 0.8266, 0.1699, 0.606], ["N", 0.1639, 0.6688, 0.5917], ["N", 0.3305, 0.0051, 0.5919], ["N", 0.1644, 0.1724, 0.5917], ["N", 0.3319, 0.5037, 0.5922], ["N", 0.4981, 0.8369, 0.5921], ["N", 0.4986, 0.3401, 0.5922], ["N", 0.6653, 0.6699, 0.5928], ["N", 0.831, 0.004, 0.5928], ["N", 0.6613, 0.1724, 0.592], ["N", 0.8281, 0.5054, 0.5925], ["N", 0.9991, 0.8384, 0.5922], ["N", 0.9952, 0.3356, 0.5925], ["Ga", 0.1664, 0.6668, 0.5499], ["Ga", 0.333, 0.0007, 0.5499], ["Ga", 0.1666, 0.1673, 0.5498], ["Ga", 0.3338, 0.5005, 0.55], ["Ga", 0.5001, 0.8337, 0.5501], ["Ga", 0.5003, 0.3344, 0.5502], ["Ga", 0.6669, 0.6668, 0.5506], ["Ga", 0.8328, 0.0003, 0.5503], ["Ga", 0.6658, 0.1677, 0.55], ["Ga", 0.8321, 0.5008, 0.5504], ["Ga", 0.9996, 0.8333, 0.5501], ["Ga", 0.9993, 0.3334, 0.5501], ["N", 0.0, 0.5, 0.5362], ["N", 0.1667, 0.8333, 0.5362], ["N", 0.0, 0.0, 0.5362], ["N", 0.1667, 0.3333, 0.5362], ["N", 0.3333, 0.6667, 0.5362], ["N", 0.3333, 0.1667, 0.5362], ["N", 0.5, 0.5, 0.5362], ["N", 0.6667, 0.8333, 0.5362], ["N", 0.5, 0.0, 0.5362], ["N", 0.6667, 0.3333, 0.5362], ["N", 0.8333, 0.6667, 0.5362], ["N", 0.8333, 0.1667, 0.5362], ["Ga", 0.0, 0.5, 0.494], ["Ga", 0.1667, 0.8333, 0.494], ["Ga", 0.0, 0.0, 0.494], ["Ga", 0.1667, 0.3333, 0.494], ["Ga", 0.3333, 0.6667, 0.494], ["Ga", 0.3333, 0.1667, 0.494], ["Ga", 0.5, 0.5, 0.494], ["Ga", 0.6667, 0.8333, 0.494], ["Ga", 0.5, 0.0, 0.494], ["Ga", 0.6667, 0.3333, 0.494], ["Ga", 0.8333, 0.6667, 0.494], ["Ga", 0.8333, 0.1667, 0.494], ["N", 0.1667, 0.6667, 0.4801], ["N", 0.3333, 1.0, 0.4801], ["N", 0.1667, 0.1667, 0.4801], ["N", 0.3333, 0.5, 0.4801], ["N", 0.5, 0.8333, 0.4801], ["N", 0.5, 0.3333, 0.4801], ["N", 0.6667, 0.6667, 0.4801], ["N", 0.8333, 1.0, 0.4801], ["N", 0.6667, 0.1667, 0.4801], ["N", 0.8333, 0.5, 0.4801], ["N", 0.0, 0.8333, 0.4801], ["N", 1.0, 0.3333, 0.4801], ["Ga", 0.1667, 0.6667, 0.4379], ["Ga", 0.3333, 1.0, 0.4379], ["Ga", 0.1667, 0.1667, 0.4379], ["Ga", 0.3333, 0.5, 0.4379], ["Ga", 0.5, 0.8333, 0.4379], ["Ga", 0.5, 0.3333, 0.4379], ["Ga", 0.6667, 0.6667, 0.4379], ["Ga", 0.8333, 1.0, 0.4379], ["Ga", 0.6667, 0.1667, 0.4379], ["Ga", 0.8333, 0.5, 0.4379], ["Ga", 0.0, 0.8333, 0.4379], ["Ga", 1.0, 0.3333, 0.4379], ["N", 0.0, 0.5, 0.424], ["N", 0.1667, 0.8333, 0.424], ["N", 0.0, 0.0, 0.424], ["N", 0.1667, 0.3333, 0.424], ["N", 0.3333, 0.6667, 0.424], ["N", 0.3333, 0.1667, 0.424], ["N", 0.5, 0.5, 0.424], ["N", 0.6667, 0.8333, 0.424], ["N", 0.5, 0.0, 0.424], ["N", 0.6667, 0.3333, 0.424], ["N", 0.8333, 0.6667, 0.424], ["N", 0.8333, 0.1667, 0.424], ["Ga", 0.0, 0.5, 0.3817], ["Ga", 0.1667, 0.8333, 0.3817], ["Ga", 0.0, 0.0, 0.3817], ["Ga", 0.1667, 0.3333, 0.3817], ["Ga", 0.3333, 0.6667, 0.3817], ["Ga", 0.3333, 0.1667, 0.3817], ["Ga", 0.5, 0.5, 0.3817], ["Ga", 0.6667, 0.8333, 0.3817], ["Ga", 0.5, 0.0, 0.3817], ["Ga", 0.6667, 0.3333, 0.3817], ["Ga", 0.8333, 0.6667, 0.3817], ["Ga", 0.8333, 0.1667, 0.3817], ["N", 0.1667, 0.6667, 0.3679], ["N", 0.3333, 1.0, 0.3679], ["N", 0.1667, 0.1667, 0.3679], ["N", 0.3333, 0.5, 0.3679], ["N", 0.5, 0.8333, 0.3679], ["N", 0.5, 0.3333, 0.3679], ["N", 0.6667, 0.6667, 0.3679], ["N", 0.8333, 1.0, 0.3679], ["N", 0.6667, 0.1667, 0.3679], ["N", 0.8333, 0.5, 0.3679], ["N", 0.0, 0.8333, 0.3679], ["N", 1.0, 0.3333, 0.3679], ["H", 0.3333, 1.0, 0.3459], ["H", 0.1667, 0.1667, 0.3459], ["H", 0.3333, 0.5, 0.3459], ["H", 0.5, 0.8333, 0.3459], ["H", 0.6667, 0.6667, 0.3459], ["H", 0.6667, 0.1667, 0.3459], ["H", 0.8333, 0.5, 0.3459], ["H", 0.0, 0.8333, 0.3459], ["H", 1.0, 0.3333, 0.3459], ["Ga", 0.0031, 0.502, 0.0008], ["Ga", 0.1662, 0.8345, 0.9995], ["Ga", 0.9996, 0.0019, 0.9965], ["Ga", 0.1721, 0.3407, 0.9992], ["Ga", 0.337, 0.6706, 0.9982], ["Ga", 0.3355, 0.1692, 0.006], ["Ga", 0.5022, 0.5043, 0.9986], ["Ga", 0.6718, 0.8329, 0.0026], ["Ga", 0.5116, 0.0045, 0.9987], ["Ga", 0.6683, 0.3341, 0.0006], ["Ga", 0.8369, 0.6707, 0.0012], ["Ga", 0.8367, 0.167, 0.0011], ["N", 0.1711, 0.671, 0.0138], ["N", 0.3395, 0.0022, 0.0118], ["N", 0.1679, 0.1698, 0.0129], ["N", 0.3361, 0.5042, 0.0134], ["N", 0.5019, 0.8355, 0.0141], ["N", 0.5014, 0.3369, 0.0139], ["N", 0.6675, 0.663, 0.0154], ["N", 0.8383, 0.002, 0.0144], ["N", 0.6712, 0.1696, 0.0144], ["N", 0.8349, 0.5011, 0.0135], ["N", 0.0038, 0.84, 0.0138], ["N", 0.0042, 0.3353, 0.0138], ["Ga", 0.1679, 0.6672, 0.0559], ["Ga", 0.3343, 0.9985, 0.0561], ["Ga", 0.1646, 0.1668, 0.0561], ["Ga", 0.3339, 0.501, 0.0556], ["Ga", 0.4996, 0.833, 0.056], ["Ga", 0.5016, 0.3358, 0.0567], ["Ga", 0.6665, 0.6658, 0.0567], ["Ga", 0.8345, 0.0002, 0.0562], ["Ga", 0.6672, 0.1665, 0.0563], ["Ga", 0.8339, 0.5005, 0.0561], ["Ga", 0.0005, 0.8348, 0.0558], ["Ga", 0.0007, 0.3337, 0.0561], ["N", 0.0, 0.5, 0.0699], ["N", 0.1667, 0.8333, 0.0699], ["N", 0.0, 0.0, 0.0699], ["N", 0.1667, 0.3333, 0.0699], ["N", 0.3333, 0.6667, 0.0699], ["N", 0.3333, 0.1667, 0.0699], ["N", 0.5, 0.5, 0.0699], ["N", 0.6667, 0.8333, 0.0699], ["N", 0.5, 0.0, 0.0699], ["N", 0.6667, 0.3333, 0.0699], ["N", 0.8333, 0.6667, 0.0699], ["N", 0.8333, 0.1667, 0.0699], ["Ga", 0.0, 0.5, 0.1122], ["Ga", 0.1667, 0.8333, 0.1122], ["Ga", 0.0, 0.0, 0.1122], ["Ga", 0.1667, 0.3333, 0.1122], ["Ga", 0.3333, 0.6667, 0.1122], ["Ga", 0.3333, 0.1667, 0.1122], ["Ga", 0.5, 0.5, 0.1122], ["Ga", 0.6667, 0.8333, 0.1122], ["Ga", 0.5, 0.0, 0.1122], ["Ga", 0.6667, 0.3333, 0.1122], ["Ga", 0.8333, 0.6667, 0.1122], ["Ga", 0.8333, 0.1667, 0.1122], ["N", 0.1667, 0.6667, 0.1261], ["N", 0.3333, 1.0, 0.1261], ["N", 0.1667, 0.1667, 0.1261], ["N", 0.3333, 0.5, 0.1261], ["N", 0.5, 0.8333, 0.1261], ["N", 0.5, 0.3333, 0.1261], ["N", 0.6667, 0.6667, 0.1261], ["N", 0.8333, 1.0, 0.1261], ["N", 0.6667, 0.1667, 0.1261], ["N", 0.8333, 0.5, 0.1261], ["N", 0.0, 0.8333, 0.1261], ["N", 1.0, 0.3333, 0.1261], ["Ga", 0.1667, 0.6667, 0.1683], ["Ga", 0.3333, 1.0, 0.1683], ["Ga", 0.1667, 0.1667, 0.1683], ["Ga", 0.3333, 0.5, 0.1683], ["Ga", 0.5, 0.8333, 0.1683], ["Ga", 0.5, 0.3333, 0.1683], ["Ga", 0.6667, 0.6667, 0.1683], ["Ga", 0.8333, 1.0, 0.1683], ["Ga", 0.6667, 0.1667, 0.1683], ["Ga", 0.8333, 0.5, 0.1683], ["Ga", 0.0, 0.8333, 0.1683], ["Ga", 1.0, 0.3333, 0.1683], ["N", 0.0, 0.5, 0.1822], ["N", 0.1667, 0.8333, 0.1822], ["N", 0.0, 0.0, 0.1822], ["N", 0.1667, 0.3333, 0.1822], ["N", 0.3333, 0.6667, 0.1822], ["N", 0.3333, 0.1667, 0.1822], ["N", 0.5, 0.5, 0.1822], ["N", 0.6667, 0.8333, 0.1822], ["N", 0.5, 0.0, 0.1822], ["N", 0.6667, 0.3333, 0.1822], ["N", 0.8333, 0.6667, 0.1822], ["N", 0.8333, 0.1667, 0.1822], ["Ga", 0.0, 0.5, 0.2244], ["Ga", 0.1667, 0.8333, 0.2244], ["Ga", 0.0, 0.0, 0.2244], ["Ga", 0.1667, 0.3333, 0.2244], ["Ga", 0.3333, 0.6667, 0.2244], ["Ga", 0.3333, 0.1667, 0.2244], ["Ga", 0.5, 0.5, 0.2244], ["Ga", 0.6667, 0.8333, 0.2244], ["Ga", 0.5, 0.0, 0.2244], ["Ga", 0.6667, 0.3333, 0.2244], ["Ga", 0.8333, 0.6667, 0.2244], ["Ga", 0.8333, 0.1667, 0.2244], ["N", 0.1667, 0.6667, 0.2383], ["N", 0.3333, 1.0, 0.2383], ["N", 0.1667, 0.1667, 0.2383], ["N", 0.3333, 0.5, 0.2383], ["N", 0.5, 0.8333, 0.2383], ["N", 0.5, 0.3333, 0.2383], ["N", 0.6667, 0.6667, 0.2383], ["N", 0.8333, 1.0, 0.2383], ["N", 0.6667, 0.1667, 0.2383], ["N", 0.8333, 0.5, 0.2383], ["N", 0.0, 0.8333, 0.2383], ["N", 1.0, 0.3333, 0.2383], ["H", 0.3333, 1.0, 0.2603], ["H", 0.1667, 0.1667, 0.2603], ["H", 0.3333, 0.5, 0.2603], ["H", 0.5, 0.8333, 0.2603], ["H", 0.6667, 0.6667, 0.2603], ["H", 0.6667, 0.1667, 0.2603], ["H", 0.8333, 0.5, 0.2603], ["H", 0.0, 0.8333, 0.2603], ["H", 1.0, 0.3333, 0.2603], ["Ti", 0.001, 0.6629, 0.6651], ["N", 0.8363, 0.0919, 0.7996], ["O", 0.1488, 0.8223, 0.9597], ["O", 0.6557, 0.9592, 0.9138], ["Ti", 0.5112, 0.6982, 0.6691], ["O", 0.8395, 0.6922, 0.9615], ["O", 0.6024, 0.6957, 0.7021], ["O", 0.1803, 0.3485, 0.9579], ["O", 0.8527, 0.0388, 0.7445], ["O", 0.6636, 0.2303, 0.908], ["Ti", 0.7171, 0.1276, 0.931], ["Ti", 0.1597, 0.5029, 0.6729], ["N", 0.1198, 0.9722, 0.9038], ["N", 0.5841, 0.0016, 0.8131], ["Ti", 0.4136, 0.863, 0.8389], ["N", 0.6648, 0.8058, 0.9628], ["B", 0.078, 0.3123, 0.8319], ["O", 0.3447, 0.3687, 0.7524], ["Ti", 0.4825, 0.354, 0.6663], ["O", 0.0422, 0.7057, 0.9143], ["O", 0.2558, 0.5307, 0.7874], ["O", 0.5565, 0.0036, 0.9594], ["O", 0.3749, 0.4761, 0.8329], ["B", 0.6459, 0.1422, 0.827], ["O", 0.7242, 0.8208, 0.8108], ["Ti", 0.8722, 0.3038, 0.8763], ["O", 0.8289, 0.2675, 0.7426], ["O", 0.1241, 0.2747, 0.8095], ["O", 0.6602, 0.7978, 0.7584], ["O", 0.6765, 0.5005, 0.9149], ["Ti", 0.5344, 0.4157, 0.7443], ["O", 0.1585, 0.3431, 0.6463], ["Ti", 0.6732, 0.9656, 0.7794], ["O", 0.3145, 0.2769, 0.6931], ["Ti", 0.4433, 0.194, 0.8356], ["Ti", 0.6981, 0.6754, 0.7801], ["O", 0.0663, 0.2959, 0.7442], ["O", 0.9703, 0.356, 0.6893], ["N", 0.6479, 0.6304, 0.8666], ["Ti", 0.0829, 0.6393, 0.8811], ["N", 0.8646, 0.7181, 0.649], ["N", 0.2719, 0.5011, 0.6999], ["N", 0.5546, 0.8423, 0.8584], ["Ti", 0.0258, 0.1892, 0.9392], ["O", 0.1646, 0.6782, 0.6871], ["O", 0.4972, 0.5147, 0.6486], ["Ti", 0.2486, 0.159, 0.8943], ["N", 0.9703, 0.745, 0.859], ["O", 0.1057, 0.6268, 0.8016], ["N", 0.3271, 0.6619, 0.6473], ["Ti", 0.853, 0.8675, 0.664], ["O", 0.7834, 0.0138, 0.6926], ["B", 0.2351, 0.6376, 0.7982], ["O", 0.3598, 0.4506, 0.8989], ["O", 0.3553, 0.7552, 0.8058], ["Ti", 0.535, 0.8284, 0.9437], ["O", 0.5346, 0.6926, 0.9164], ["Ti", 0.6495, 0.1881, 0.7356], ["Ti", 0.8114, 0.3702, 0.6724], ["Ti", 0.7456, 0.8709, 0.7202], ["O", 0.1704, 0.0941, 0.8554], ["O", 0.1733, 0.5832, 0.9064], ["O", 0.4794, 0.9878, 0.6454], ["O", 0.891, 0.4845, 0.8774], ["Ti", 0.1529, 0.0677, 0.8117], ["O", 0.8542, 0.1691, 0.9613], ["Ti", 0.6591, 0.8065, 0.8842], ["N", 0.9706, 0.5042, 0.6459], ["O", 0.5588, 0.2744, 0.7529], ["N", 0.6718, 0.1864, 0.6945], ["N", 0.8669, 0.8243, 0.7042], ["Ti", 0.3355, 0.4266, 0.7956], ["O", 0.83, 0.9569, 0.8699], ["Ti", 0.9795, 0.1533, 0.7724], ["O", 0.3892, 0.2087, 0.922], ["Ti", 0.2265, 0.3417, 0.7197], ["O", 0.1256, 0.209, 0.9071], ["O", 0.1747, 0.9158, 0.8092], ["O", 0.0123, 0.025, 0.6465], ["Ti", 0.0138, 0.8608, 0.9346], ["O", 0.449, 0.3027, 0.8668], ["O", 0.0659, 0.1848, 0.6983], ["Ti", 0.7433, 0.0045, 0.838], ["N", 0.0154, 0.0233, 0.9553], ["B", 0.8555, 0.8332, 0.8135], ["O", 0.7205, 0.5904, 0.746], ["O", 0.4851, 0.8484, 0.6868], ["Ti", 0.7446, 0.6067, 0.7049], ["N", 0.5719, 0.4349, 0.704], ["O", 0.0222, 0.515, 0.9614], ["O", 0.5359, 0.5151, 0.7867], ["Ti", 0.6843, 0.667, 0.9406], ["N", 0.8374, 0.7809, 0.9081], ["Ti", 0.6451, 0.0416, 0.6698], ["O", 0.1723, 0.8258, 0.6453], ["N", 0.7401, 0.1648, 0.8508], ["Ti", 0.5778, 0.3159, 0.9269], ["Ti", 0.4636, 0.4793, 0.8667], ["O", 0.2184, 0.7446, 0.8543], ["O", 0.6349, 0.3009, 0.962], ["Ti", 0.3592, 0.5126, 0.9365], ["Ti", 0.9926, 0.9226, 0.8711], ["O", 0.3355, 0.2218, 0.808], ["O", 0.959, 0.9493, 0.8274], ["N", 0.8575, 0.5337, 0.6929], ["N", 0.6671, 0.8282, 0.648], ["N", 0.3306, 0.2029, 0.6455], ["Ti", 0.7991, 0.6242, 0.8844], ["N", 0.0289, 0.3447, 0.8542], ["O", 0.5911, 0.0168, 0.751], ["N", 0.4977, 0.5058, 0.9573], ["O", 0.8935, 0.2184, 0.9102], ["N", 0.3394, 0.6753, 0.9561], ["Ti", 0.1712, 0.1954, 0.6633], ["Ti", 0.323, 0.8107, 0.6651], ["Ti", 0.912, 0.2025, 0.7136], ["O", 0.0809, 0.0673, 0.7766], ["O", 0.6107, 0.2417, 0.8195], ["O", 0.6476, 0.3519, 0.6481], ["Ti", 0.1487, 0.6556, 0.9413], ["Ti", 0.0434, 0.7404, 0.8189], ["O", 0.7801, 0.1659, 0.6447], ["O", 0.4036, 0.0282, 0.8488], ["N", 0.874, 0.7257, 0.8001]]}, "structure_after_r2scan": {"lattice_angstrom": [[9.567, 5.524, 0.0], [-9.567, 5.524, 0.0], [0.0, 0.0, 46.285]], "sites_fractional": [["Ga", 0.9936, 0.4987, 0.6055], ["Ga", 0.1649, 0.8331, 0.6058], ["Ga", 0.9997, 0.0017, 0.6052], ["Ga", 0.1626, 0.3344, 0.6056], ["Ga", 0.3291, 0.6639, 0.6059], ["Ga", 0.3314, 0.1684, 0.6058], ["Ga", 0.4975, 0.501, 0.6067], ["Ga", 0.6627, 0.832, 0.6066], ["Ga", 0.4945, 0.999, 0.6056], ["Ga", 0.6613, 0.3348, 0.607], ["Ga", 0.832, 0.6691, 0.6078], ["Ga", 0.825, 0.1655, 0.6066], ["N", 0.1631, 0.6645, 0.5918], ["N", 0.3296, 0.0007, 0.5921], ["N", 0.1633, 0.1684, 0.5918], ["N", 0.3309, 0.4986, 0.5923], ["N", 0.4967, 0.8321, 0.5921], ["N", 0.4981, 0.3364, 0.5921], ["N", 0.6646, 0.666, 0.5927], ["N", 0.8305, 0.0007, 0.593], ["N", 0.66, 0.1678, 0.5923], ["N", 0.8273, 0.501, 0.5924], ["N", 0.9993, 0.8349, 0.5922], ["N", 0.9939, 0.3308, 0.5926], ["Ga", 0.1664, 0.6664, 0.55], ["Ga", 0.3329, 0.0001, 0.5501], ["Ga", 0.1663, 0.167, 0.5499], ["Ga", 0.3335, 0.4999, 0.5501], ["Ga", 0.4998, 0.8331, 0.5502], ["Ga", 0.5004, 0.3342, 0.5503], ["Ga", 0.6667, 0.6664, 0.5506], ["Ga", 0.8328, 0.0002, 0.5505], ["Ga", 0.6656, 0.1672, 0.5503], ["Ga", 0.832, 0.5003, 0.5504], ["Ga", 0.9998, 0.8332, 0.5502], ["Ga", 0.9991, 0.3329, 0.5503], ["N", 0.0, 0.5, 0.5362], ["N", 0.1667, 0.8333, 0.5362], ["N", 0.0, 0.0, 0.5362], ["N", 0.1667, 0.3333, 0.5362], ["N", 0.3333, 0.6667, 0.5362], ["N", 0.3333, 0.1667, 0.5362], ["N", 0.5, 0.5, 0.5362], ["N", 0.6667, 0.8333, 0.5362], ["N", 0.5, 0.0, 0.5362], ["N", 0.6667, 0.3333, 0.5362], ["N", 0.8333, 0.6667, 0.5362], ["N", 0.8333, 0.1667, 0.5362], ["Ga", 0.0, 0.5, 0.494], ["Ga", 0.1667, 0.8333, 0.494], ["Ga", 0.0, 0.0, 0.494], ["Ga", 0.1667, 0.3333, 0.494], ["Ga", 0.3333, 0.6667, 0.494], ["Ga", 0.3333, 0.1667, 0.494], ["Ga", 0.5, 0.5, 0.494], ["Ga", 0.6667, 0.8333, 0.494], ["Ga", 0.5, 0.0, 0.494], ["Ga", 0.6667, 0.3333, 0.494], ["Ga", 0.8333, 0.6667, 0.494], ["Ga", 0.8333, 0.1667, 0.494], ["N", 0.1667, 0.6667, 0.4801], ["N", 0.3333, 1.0, 0.4801], ["N", 0.1667, 0.1667, 0.4801], ["N", 0.3333, 0.5, 0.4801], ["N", 0.5, 0.8333, 0.4801], ["N", 0.5, 0.3333, 0.4801], ["N", 0.6667, 0.6667, 0.4801], ["N", 0.8333, 1.0, 0.4801], ["N", 0.6667, 0.1667, 0.4801], ["N", 0.8333, 0.5, 0.4801], ["N", 0.0, 0.8333, 0.4801], ["N", 1.0, 0.3333, 0.4801], ["Ga", 0.1667, 0.6667, 0.4379], ["Ga", 0.3333, 1.0, 0.4379], ["Ga", 0.1667, 0.1667, 0.4379], ["Ga", 0.3333, 0.5, 0.4379], ["Ga", 0.5, 0.8333, 0.4379], ["Ga", 0.5, 0.3333, 0.4379], ["Ga", 0.6667, 0.6667, 0.4379], ["Ga", 0.8333, 1.0, 0.4379], ["Ga", 0.6667, 0.1667, 0.4379], ["Ga", 0.8333, 0.5, 0.4379], ["Ga", 0.0, 0.8333, 0.4379], ["Ga", 1.0, 0.3333, 0.4379], ["N", 0.0, 0.5, 0.424], ["N", 0.1667, 0.8333, 0.424], ["N", 0.0, 0.0, 0.424], ["N", 0.1667, 0.3333, 0.424], ["N", 0.3333, 0.6667, 0.424], ["N", 0.3333, 0.1667, 0.424], ["N", 0.5, 0.5, 0.424], ["N", 0.6667, 0.8333, 0.424], ["N", 0.5, 0.0, 0.424], ["N", 0.6667, 0.3333, 0.424], ["N", 0.8333, 0.6667, 0.424], ["N", 0.8333, 0.1667, 0.424], ["Ga", 0.0, 0.5, 0.3817], ["Ga", 0.1667, 0.8333, 0.3817], ["Ga", 0.0, 0.0, 0.3817], ["Ga", 0.1667, 0.3333, 0.3817], ["Ga", 0.3333, 0.6667, 0.3817], ["Ga", 0.3333, 0.1667, 0.3817], ["Ga", 0.5, 0.5, 0.3817], ["Ga", 0.6667, 0.8333, 0.3817], ["Ga", 0.5, 0.0, 0.3817], ["Ga", 0.6667, 0.3333, 0.3817], ["Ga", 0.8333, 0.6667, 0.3817], ["Ga", 0.8333, 0.1667, 0.3817], ["N", 0.1667, 0.6667, 0.3679], ["N", 0.3333, 1.0, 0.3679], ["N", 0.1667, 0.1667, 0.3679], ["N", 0.3333, 0.5, 0.3679], ["N", 0.5, 0.8333, 0.3679], ["N", 0.5, 0.3333, 0.3679], ["N", 0.6667, 0.6667, 0.3679], ["N", 0.8333, 1.0, 0.3679], ["N", 0.6667, 0.1667, 0.3679], ["N", 0.8333, 0.5, 0.3679], ["N", 0.0, 0.8333, 0.3679], ["N", 1.0, 0.3333, 0.3679], ["H", 0.3333, 1.0, 0.3459], ["H", 0.1667, 0.1667, 0.3459], ["H", 0.3333, 0.5, 0.3459], ["H", 0.5, 0.8333, 0.3459], ["H", 0.6667, 0.6667, 0.3459], ["H", 0.6667, 0.1667, 0.3459], ["H", 0.8333, 0.5, 0.3459], ["H", 0.0, 0.8333, 0.3459], ["H", 1.0, 0.3333, 0.3459], ["Ga", 0.0032, 0.499, 0.0009], ["Ga", 0.167, 0.8315, 0.9995], ["Ga", 0.0005, 0.9986, 0.9967], ["Ga", 0.1721, 0.3377, 0.999], ["Ga", 0.3379, 0.6679, 0.9983], ["Ga", 0.3364, 0.1672, 0.0053], ["Ga", 0.5024, 0.5011, 0.9987], ["Ga", 0.6724, 0.8302, 0.0021], ["Ga", 0.5134, 0.002, 0.9982], ["Ga", 0.6682, 0.3313, 0.0008], ["Ga", 0.8375, 0.6681, 0.0015], ["Ga", 0.8382, 0.165, 0.0006], ["N", 0.1713, 0.668, 0.0139], ["N", 0.3407, 0.0002, 0.0116], ["N", 0.1686, 0.1675, 0.0129], ["N", 0.3363, 0.5012, 0.0135], ["N", 0.5032, 0.8335, 0.0141], ["N", 0.502, 0.3345, 0.0142], ["N", 0.6683, 0.6608, 0.0154], ["N", 0.8388, 0.9995, 0.0143], ["N", 0.6726, 0.1672, 0.0142], ["N", 0.8354, 0.4986, 0.0136], ["N", 0.0047, 0.8371, 0.014], ["N", 0.0048, 0.3329, 0.0139], ["Ga", 0.1679, 0.6668, 0.0558], ["Ga", 0.3346, 0.9984, 0.0558], ["Ga", 0.1648, 0.1666, 0.0559], ["Ga", 0.3338, 0.5006, 0.0555], ["Ga", 0.4998, 0.8328, 0.0558], ["Ga", 0.5014, 0.3355, 0.0566], ["Ga", 0.6665, 0.6655, 0.0566], ["Ga", 0.8344, 0.9999, 0.056], ["Ga", 0.6674, 0.1661, 0.0561], ["Ga", 0.8338, 0.5001, 0.056], ["Ga", 0.0005, 0.8346, 0.0558], ["Ga", 0.0007, 0.3333, 0.056], ["N", 0.0, 0.5, 0.0699], ["N", 0.1667, 0.8333, 0.0699], ["N", 0.0, 0.0, 0.0699], ["N", 0.1667, 0.3333, 0.0699], ["N", 0.3333, 0.6667, 0.0699], ["N", 0.3333, 0.1667, 0.0699], ["N", 0.5, 0.5, 0.0699], ["N", 0.6667, 0.8333, 0.0699], ["N", 0.5, 0.0, 0.0699], ["N", 0.6667, 0.3333, 0.0699], ["N", 0.8333, 0.6667, 0.0699], ["N", 0.8333, 0.1667, 0.0699], ["Ga", 0.0, 0.5, 0.1122], ["Ga", 0.1667, 0.8333, 0.1122], ["Ga", 0.0, 0.0, 0.1122], ["Ga", 0.1667, 0.3333, 0.1122], ["Ga", 0.3333, 0.6667, 0.1122], ["Ga", 0.3333, 0.1667, 0.1122], ["Ga", 0.5, 0.5, 0.1122], ["Ga", 0.6667, 0.8333, 0.1122], ["Ga", 0.5, 0.0, 0.1122], ["Ga", 0.6667, 0.3333, 0.1122], ["Ga", 0.8333, 0.6667, 0.1122], ["Ga", 0.8333, 0.1667, 0.1122], ["N", 0.1667, 0.6667, 0.1261], ["N", 0.3333, 1.0, 0.1261], ["N", 0.1667, 0.1667, 0.1261], ["N", 0.3333, 0.5, 0.1261], ["N", 0.5, 0.8333, 0.1261], ["N", 0.5, 0.3333, 0.1261], ["N", 0.6667, 0.6667, 0.1261], ["N", 0.8333, 1.0, 0.1261], ["N", 0.6667, 0.1667, 0.1261], ["N", 0.8333, 0.5, 0.1261], ["N", 0.0, 0.8333, 0.1261], ["N", 1.0, 0.3333, 0.1261], ["Ga", 0.1667, 0.6667, 0.1683], ["Ga", 0.3333, 1.0, 0.1683], ["Ga", 0.1667, 0.1667, 0.1683], ["Ga", 0.3333, 0.5, 0.1683], ["Ga", 0.5, 0.8333, 0.1683], ["Ga", 0.5, 0.3333, 0.1683], ["Ga", 0.6667, 0.6667, 0.1683], ["Ga", 0.8333, 1.0, 0.1683], ["Ga", 0.6667, 0.1667, 0.1683], ["Ga", 0.8333, 0.5, 0.1683], ["Ga", 0.0, 0.8333, 0.1683], ["Ga", 1.0, 0.3333, 0.1683], ["N", 0.0, 0.5, 0.1822], ["N", 0.1667, 0.8333, 0.1822], ["N", 0.0, 0.0, 0.1822], ["N", 0.1667, 0.3333, 0.1822], ["N", 0.3333, 0.6667, 0.1822], ["N", 0.3333, 0.1667, 0.1822], ["N", 0.5, 0.5, 0.1822], ["N", 0.6667, 0.8333, 0.1822], ["N", 0.5, 0.0, 0.1822], ["N", 0.6667, 0.3333, 0.1822], ["N", 0.8333, 0.6667, 0.1822], ["N", 0.8333, 0.1667, 0.1822], ["Ga", 0.0, 0.5, 0.2244], ["Ga", 0.1667, 0.8333, 0.2244], ["Ga", 0.0, 0.0, 0.2244], ["Ga", 0.1667, 0.3333, 0.2244], ["Ga", 0.3333, 0.6667, 0.2244], ["Ga", 0.3333, 0.1667, 0.2244], ["Ga", 0.5, 0.5, 0.2244], ["Ga", 0.6667, 0.8333, 0.2244], ["Ga", 0.5, 0.0, 0.2244], ["Ga", 0.6667, 0.3333, 0.2244], ["Ga", 0.8333, 0.6667, 0.2244], ["Ga", 0.8333, 0.1667, 0.2244], ["N", 0.1667, 0.6667, 0.2383], ["N", 0.3333, 1.0, 0.2383], ["N", 0.1667, 0.1667, 0.2383], ["N", 0.3333, 0.5, 0.2383], ["N", 0.5, 0.8333, 0.2383], ["N", 0.5, 0.3333, 0.2383], ["N", 0.6667, 0.6667, 0.2383], ["N", 0.8333, 1.0, 0.2383], ["N", 0.6667, 0.1667, 0.2383], ["N", 0.8333, 0.5, 0.2383], ["N", 0.0, 0.8333, 0.2383], ["N", 1.0, 0.3333, 0.2383], ["H", 0.3333, 1.0, 0.2603], ["H", 0.1667, 0.1667, 0.2603], ["H", 0.3333, 0.5, 0.2603], ["H", 0.5, 0.8333, 0.2603], ["H", 0.6667, 0.6667, 0.2603], ["H", 0.6667, 0.1667, 0.2603], ["H", 0.8333, 0.5, 0.2603], ["H", 0.0, 0.8333, 0.2603], ["H", 1.0, 0.3333, 0.2603], ["Ti", 0.9974, 0.647, 0.6656], ["N", 0.8411, 0.0753, 0.7996], ["O", 0.1481, 0.8134, 0.96], ["O", 0.6567, 0.9462, 0.9134], ["Ti", 0.5142, 0.6898, 0.6687], ["O", 0.8397, 0.6839, 0.9619], ["O", 0.6084, 0.6855, 0.7007], ["O", 0.1811, 0.3407, 0.958], ["O", 0.8574, 0.0228, 0.7454], ["O", 0.6592, 0.2134, 0.9092], ["Ti", 0.7208, 0.1152, 0.9304], ["Ti", 0.1534, 0.4846, 0.6739], ["N", 0.1176, 0.9547, 0.9039], ["N", 0.5911, 0.9875, 0.8139], ["Ti", 0.4176, 0.8494, 0.8388], ["N", 0.6656, 0.7964, 0.9627], ["B", 0.0868, 0.2996, 0.832], ["O", 0.344, 0.3483, 0.753], ["Ti", 0.4821, 0.3451, 0.6667], ["O", 0.0457, 0.6932, 0.9145], ["O", 0.2588, 0.5135, 0.788], ["O", 0.5603, 0.9955, 0.9594], ["O", 0.3797, 0.4587, 0.8329], ["B", 0.6545, 0.1293, 0.8271], ["O", 0.7249, 0.8044, 0.8106], ["Ti", 0.8869, 0.2922, 0.8751], ["O", 0.8249, 0.2489, 0.7413], ["O", 0.1281, 0.2564, 0.8098], ["O", 0.6634, 0.7795, 0.7582], ["O", 0.6775, 0.4875, 0.9157], ["Ti", 0.5338, 0.3969, 0.7451], ["O", 0.1556, 0.3315, 0.6464], ["Ti", 0.6787, 0.9476, 0.7794], ["O", 0.3128, 0.2609, 0.6931], ["Ti", 0.4535, 0.1833, 0.836], ["Ti", 0.7003, 0.656, 0.7801], ["O", 0.0665, 0.2788, 0.7451], ["O", 0.9634, 0.3358, 0.6891], ["N", 0.6495, 0.6147, 0.8673], ["Ti", 0.0877, 0.6243, 0.8816], ["N", 0.8661, 0.7083, 0.6484], ["N", 0.2647, 0.4823, 0.7009], ["N", 0.5543, 0.8249, 0.8586], ["Ti", 0.0295, 0.1794, 0.9391], ["O", 0.1611, 0.6611, 0.6871], ["O", 0.4976, 0.5065, 0.6484], ["Ti", 0.2459, 0.1398, 0.8949], ["N", 0.9725, 0.7274, 0.8594], ["O", 0.1062, 0.6047, 0.8034], ["N", 0.3263, 0.6482, 0.6474], ["Ti", 0.8521, 0.8536, 0.6642], ["O", 0.7804, 0.0034, 0.694], ["B", 0.2365, 0.6183, 0.7995], ["O", 0.3629, 0.4393, 0.8994], ["O", 0.3563, 0.7375, 0.8066], ["Ti", 0.536, 0.8189, 0.9436], ["O", 0.535, 0.6808, 0.917], ["Ti", 0.6439, 0.1658, 0.7353], ["Ti", 0.8053, 0.3513, 0.6724], ["Ti", 0.7495, 0.8589, 0.7206], ["O", 0.169, 0.077, 0.8559], ["O", 0.1764, 0.5685, 0.9078], ["O", 0.4756, 0.9715, 0.6453], ["O", 0.8971, 0.4671, 0.8776], ["Ti", 0.157, 0.0458, 0.8129], ["O", 0.8588, 0.1634, 0.9611], ["Ti", 0.6588, 0.793, 0.8843], ["N", 0.9675, 0.4905, 0.6459], ["O", 0.5544, 0.2519, 0.7525], ["N", 0.6571, 0.1696, 0.6939], ["N", 0.8699, 0.8114, 0.7044], ["Ti", 0.3373, 0.4078, 0.7958], ["O", 0.8298, 0.9397, 0.87], ["Ti", 0.9875, 0.1352, 0.7734], ["O", 0.387, 0.1934, 0.9226], ["Ti", 0.2258, 0.3239, 0.7205], ["O", 0.1289, 0.1989, 0.9072], ["O", 0.1735, 0.891, 0.8095], ["O", 0.0095, 0.0147, 0.6466], ["Ti", 0.013, 0.848, 0.9354], ["O", 0.4568, 0.2907, 0.8675], ["O", 0.0665, 0.1679, 0.6992], ["Ti", 0.7487, 0.9882, 0.8379], ["N", 0.0168, 0.0125, 0.9555], ["B", 0.8557, 0.8155, 0.8136], ["O", 0.723, 0.5712, 0.7463], ["O", 0.4829, 0.834, 0.6868], ["Ti", 0.7438, 0.5924, 0.7057], ["N", 0.5679, 0.4237, 0.7046], ["O", 0.0201, 0.505, 0.9616], ["O", 0.5376, 0.4936, 0.7864], ["Ti", 0.6837, 0.6546, 0.9408], ["N", 0.8381, 0.7657, 0.9084], ["Ti", 0.6396, 0.0265, 0.67], ["O", 0.1712, 0.8115, 0.6454], ["N", 0.752, 0.1535, 0.8503], ["Ti", 0.5756, 0.3014, 0.9271], ["Ti", 0.4657, 0.4636, 0.8672], ["O", 0.2248, 0.7312, 0.8558], ["O", 0.6293, 0.2932, 0.9627], ["Ti", 0.36, 0.5042, 0.9364], ["Ti", 0.9929, 0.9034, 0.871], ["O", 0.3386, 0.2009, 0.8088], ["O", 0.9596, 0.9302, 0.8276], ["N", 0.8538, 0.518, 0.6924], ["N", 0.6691, 0.8237, 0.6478], ["N", 0.33, 0.1938, 0.6455], ["Ti", 0.7996, 0.6082, 0.8852], ["N", 0.0487, 0.3429, 0.8545], ["O", 0.595, 0.9958, 0.7508], ["N", 0.4973, 0.4969, 0.9575], ["O", 0.8957, 0.2034, 0.9096], ["N", 0.3411, 0.6697, 0.9564], ["Ti", 0.1716, 0.1851, 0.6635], ["Ti", 0.319, 0.7937, 0.6657], ["Ti", 0.9148, 0.1866, 0.7147], ["O", 0.0855, 0.0465, 0.7774], ["O", 0.6194, 0.2285, 0.8195], ["O", 0.6448, 0.3419, 0.6479], ["Ti", 0.1485, 0.6451, 0.9416], ["Ti", 0.0406, 0.7175, 0.8192], ["O", 0.7763, 0.1572, 0.6453], ["O", 0.4072, 0.0159, 0.8488], ["N", 0.8728, 0.7065, 0.8006]]}, "definitions": "The barrier for holes is the channel's valence edge less the insulator's, and that for electrons is the insulator's conduction edge less the channel's. By our own rule, the glass's valence edge passes over one filled level for every 20 anions, which in oxides usually puts it 0.2 to 0.7 eV under the highest, and with nitrogen can put it further. Its conduction edge passes over up to as many empty levels that are spread over fewer than ten atoms.", "run_times": ["r²SCAN and HSE06 on the channel's crystal (4 atoms): 11 s on 16 vCPUs (Intel Xeon).", "melt, quench and vibrations of the glass with PET-MAD, 6 runs (108 atoms): 790 to 1,838 s each on 4 vCPUs (AMD EPYC, Intel Xeon).", "r²SCAN relaxation of the glass in the DFT code, 6 runs (108 atoms): 291 to 974 s each on 16 vCPUs (AMD EPYC, Intel Xeon).", "levels of the glass in the DFT code, once with HSE06 and twice with dielectric-dependent PBE0, 6 runs (108 atoms): 263 to 928 s each on 16 vCPUs (AMD EPYC, Intel Xeon).", "melt and quench of the insulator on the channel with PET-MAD, 10 runs (292 atoms): 612 to 6,033 s each on 16 vCPUs (AMD EPYC, Intel Xeon).", "r²SCAN relaxation of the stack in the DFT code, 10 runs (382 atoms): 418 to 1,935 s each on 16 vCPUs (AMD EPYC, Intel Xeon)."]}